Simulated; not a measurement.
{"formula": "SrCuAlSi2", "space_group": "I-4m2", "property": "Bader charges", "method": {"name": "r²SCAN, with Bader's analysis of the density", "program": "our DFT code", "known_error": "In our tests on over 100 crystals, our DFT code's and VASP's mean charges of an element differed by 0.01 e in the median, and by about 0.3 e at most, in perchlorates, where our DFT code's match a calculation with all the electrons."}, "notes": ["A Bader charge is not an oxidation state: in a salt it's usually smaller, and in an alloy it also counts how the atoms share the space.", "Our own script averages the atoms' charges, and gives any maximum of the density on a bond between two like atoms of a non-metal or metalloid to those atoms.", "Electrons between the atoms, as in an electride, count as an atom's unless the density has a maximum there."], "structure": {"cell": {"a": 4.242, "c": 10.252}, "sites": [["Sr", "2a", 0, 0, 0], ["Cu", "2c", 0, 0.5, 0.25], ["Al", "2d", 0, 0.5, 0.75], ["Si", "4e", 0, 0, 0.3816]], "relaxed_in": "r²SCAN", "starting_structure": "a calculated one from the Alexandria database"}, "values": {"mean_charges_e": {"Sr": 1.34, "Cu": -0.25, "Al": 1.74, "Si": -1.41}, "mean_basin_volumes_Å3": {"Sr": 17.6, "Cu": 16.0, "Al": 8.3, "Si": 25.1}}, "ground_state": {"method": "r²SCAN", "program": "our DFT code", "energy_above_hull_meV_per_atom": 34, "magnetic_order": "none"}, "run_times": {"this_property": ["Our DFT code, r²SCAN single point with Bader charges (5 atoms, 972 k-points): 13 s on 4 vCPUs (AMD EPYC)."]}}